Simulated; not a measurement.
{"formula": "LaLuO3", "space_group": "Pnma", "property": "lattice thermal conductivity", "of": {"temperature_K": 600}, "method": {"name": "the phonons' Boltzmann equation with three-phonon, four-phonon and isotope scattering, and wave-like tunnelling between branches, on forces from r²SCAN", "program": "The DFT code, phono3py 4.13 and FourPhonon 1.3, with our own scripts for the force constants", "known_error": "In our tests near 300 K, some in PBEsol, crystals that were too anharmonic for this method or had imaginary modes came out at 0.3 to 4 times the measured value."}, "notes": ["The crystal is taken as perfectly ordered, and any mixing of its elements on one kind of site, as in a solid solution, would usually lower the conductivity, and greatly if their masses differ widely.", "Wavevectors q are in the reciprocal axes of the conventional cell.", "The remaining notes are on the crystal's structure and ground state.", "The gap in r²SCAN is typically 20 to 30% too narrow, by our tests."], "caution": "Some of these results are doubtful; see the notes after them.", "structure": {"cell": {"a": 6.007, "b": 8.373, "c": 5.819}, "sites": [["La", "4c", 0.049, 0.25, 0.4856], ["Lu", "4a", 0, 0, 0], ["O", "4c", 0.4496, 0.25, 0.6199], ["O", "8d", 0.1964, 0.5637, 0.6947]], "relaxed_in": "r²SCAN", "starting_structure": "a calculated one from the Materials Project"}, "values": {"conductivity_W_per_m_K": null}, "ground_state": {"method": "r²SCAN", "program": "dft", "energy_above_hull_meV_per_atom": 0, "magnetic_order": "none"}, "notes_on_the_results": {"notes": ["The conductivity isn't settled, since at 600 K the calculated widths of its phonons are on average 9.9% of their frequencies, and we trust this perturbation theory only up to 8%. Without four-phonon scattering, whose calculated rates are unsure once they are so high, the mean width would be 6.6%. The fitted force constants give no imaginary phonon.", "The solution itself came to 1.58 W/(m K), as a mean over directions. That and the figures below may be far off, and count as no values. In our tests, crystals that were too anharmonic mostly came out at 0.4 to 0.9 times their measured conductivities, but CuI at 4 times. The force constants were fitted to the forces in 70 randomly displaced supercells, with Born charges found by perturbation theory with r²SCAN.", "By direction, the solution came to 1.63 W/(m K) along a, 1.55 along b and 1.56 along c.", "The heat capacity is 2.70 MJ/(m³ K). In displacements as large as classical thermal motion's, the cubic forces are 21% of the harmonic ones. The strongest bonds set that figure, which says little of a loosely held atom. Over all the modes, most of which carry little heat, the phonons' widths are on average 9.9% of their frequencies, and would be 6.6% without four-phonon scattering. Four-phonon collisions make 27% of the scattering of those that carry the heat.", "Half of the heat is carried by phonons below 48 cm⁻¹, and nine tenths below 268, in a spectrum that reaches 632. Half is carried by free paths of over 15 nm, in modes that hold 0.32% of the heat capacity. Half is carried by phonons that are faster than 2.6 km/s, and half by those that live longer than 5.0 ps. These medians follow whichever modes still carry the heat, so more scattering can raise them.", "By frequency, in steps of 50 cm⁻¹ from zero, the shares of the heat are 53, 21, 9, 4, 2, 3, 2 and 2%, with 4% above 400. By branch, counted from the lowest at each wavevector, the first 6 carry 22, 21, 25, 1, 1 and 1%, and the other 54 together 29%.", "These are the 8 modes with the largest shares of the heat on this mesh of 315 wavevectors, each with its number of equivalent wavevectors, its frequency, speed and lifetime, and their joint share: branch 3 at q = (1/7, 0, 0), ×2, 45 cm⁻¹, 5.4 km/s, 14 ps, 7.6%; branch 3 at q = (1/7, 1/5, 0), ×4, 61 cm⁻¹, 5.1 km/s, 5.7 ps, 4.5%; branch 1 at q = (0, 0, 1/9), ×2, 19 cm⁻¹, 2.9 km/s, 40 ps, 4.5%; branch 1 at q = (0, 1/5, 0), ×2, 24 cm⁻¹, 2.9 km/s, 28 ps, 4.4%; branch 3 at q = (0, 0, 1/9), ×2, 36 cm⁻¹, 5.5 km/s, 9.6 ps, 3.9%; branch 3 at q = (0, 1/5, 0), ×2, 40 cm⁻¹, 4.8 km/s, 6.7 ps, 2.8%; branch 2 at q = (1/7, 0, 0), ×2, 25 cm⁻¹, 3.1 km/s, 16 ps, 2.7%; branch 2 at q = (1/7, 1/5, 1/9), ×8, 37 cm⁻¹, 2.7 km/s, 7.0 ps, 2.6%. The modes nearest Γ also stand for the longer waves that the mesh misses, so their shares, and those of the lowest frequencies, depend on the mesh. The four-phonon rates are sampled at random, so the lifetime and share of a mode that is scattered mostly that way can be far off.", "It would be 31% higher without four-phonon scattering, the same with one isotope of each element, and the same by relaxation times. Tunnelling between modes gives 38% of it, or 0.60 W/(m K), which is left out of the shares of the heat above. Tunnelling isn't calculated again for any figure in grains, with one isotope or without four-phonon scattering. Our own correction for the longest sound waves, which phono3py's mesh samples poorly, gives 12% of the conductivity. In grains of 100 nm, whose walls scatter every phonon, it is 1.38 W/(m K), or 87% as much.", "At 600 K its phonons are strongly damped. Heat then also shifts their frequencies, which is left out, and can change the value by a third or more.", "A separate calculation of its harmonic spectrum, by frozen waves, found no imaginary mode at its own wavevectors."]}, "run_times": {"this_property": ["Drawing of randomly displaced supercells: 2 s on 4 vCPUs (AMD EPYC).", "r²SCAN single point, 64 runs: from 14 s (60 atoms, 6 k-points) to 2.2 min (100 atoms, 2×2×2 k-mesh) on 16 vCPUs, summing to 42 min.", "r²SCAN single point, 10 runs: from 26 s (60 atoms, 4 k-points) to 32 s (80 atoms, 2 k-points) on 4 vCPUs (AMD EPYC), summing to 4.9 min.", "r²SCAN DFPT permittivity and Born charges with their ground state (20 atoms, 36 k-points, 144-point k-mesh for the field's response in a reduced basis): 2.5 min on 16 vCPUs (AMD EPYC).", "phono3py and FourPhonon, phonon Boltzmann transport with three-phonon scattering and randomly sampled four-phonon processes, after a fit of force constants to given forces (20 atoms, 315 three-phonon q-points): 3.8 min on 16 vCPUs (Intel Xeon).", "Together these used 13 vCPU-hours."]}}